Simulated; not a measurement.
{"title": "Infrared bands before and after a step. Si₂H₆(g) → SiH₃* + SiH₃*, at neighbouring atoms of two dimers in one row (bare Ge and bare Ge) on otherwise H-covered Si(001)-2×1", "sort": "dissociative adsorption", "process": "epitaxy on Si from the vapour, or its doping, pretreatment or contamination", "equation": "Si₂H₆(g) → SiH₃* + SiH₃*", "surface": "H-covered Si(001)-2×1: rows of dimers, eight to a cell. Each dangling bond bears H, except at the reacting site. The site is neighbouring atoms of two dimers in one row (Ge and Ge), which are bare. What it costs to uncover a site isn't counted. In the equation, * marks a group on the surface.", "molecules": ["disilane"], "series": [{"series": "dissociative adsorption, as the site's atoms change (reaction: Si₂H₆(g) → SiH₃* + SiH₃*; crystal: Si; face: (001)-2×1; cover of the other sites: H; site: neighbouring atoms of two dimers in one row)", "what_changes": "the site's atoms", "here": "at neighbouring atoms of two dimers in one row (bare Ge and bare Ge)"}, {"series": "dissociative adsorption, as the site changes (reaction: Si₂H₆(g) → SiH₃* + SiH₃*; crystal: Si; face: (001)-2×1; cover of the other sites: H; site's atoms: Ge and Ge)", "what_changes": "the site", "here": "at neighbouring atoms of two dimers in one row (bare Ge and bare Ge)"}, {"series": "dissociative adsorption, as the reaction changes (crystal: Si; face: (001)-2×1; cover of the other sites: H; at neighbouring atoms of two dimers in one row (bare Ge and bare Ge))", "what_changes": "the reaction", "here": "Si₂H₆(g) → SiH₃* + SiH₃*"}], "method": {"structures": "The slab has 7 atomic layers, and was built at the bulk's r²SCAN+rVV10 lattice constants. Its lowest two layers are held, as is the underside's ending of H. The top's reconstruction and cover were chosen, and weren't tested against others. A learned potential (or in a few steps a rule) proposed the step's product, and r²SCAN+rVV10 in our DFT code relaxed it and the surface before the step. Lower forms may exist. The periodic cell is 15.37 by 15.37 Å at 90°, with about 10 Å of vacuum along z. For this record each method relaxed all but the 64 held atoms again, in that same cell, by our quasi-Newton optimiser on VASP's forces, to 0.015 eV/Å unless a doubt says otherwise.", "dft": "Plane-wave PAW DFT in VASP 6.6.1, with a cutoff of 520 eV, the single k-point (0.25, 0.25), Gaussian smearing of 0.02 eV, a dipole correction, and no spin unless a note says so. A value is r²SCAN+rVV10's unless it names another method.", "vibrations": "Each method's force constants are from central differences of its forces, at ±0.03 Å, or ±0.015 Å for an H on C, N, O, F or another H. Only the atoms whose positions are listed move: the added and the reacting groups, some other groups whose bond to H the step stretches, shortens or turns, and some of the atoms that hold them. The others are held in place, and atoms that a translation of the slab relates share their constants.", "bands": "A band gathers nearby modes with one assignment, and gives their summed intensity and their mean wavenumber, weighted by the intensities of r²SCAN+rVV10's modes. Another method's modes, and those with every moving H replaced by D, are matched by overlap, and left out where that is poor. Modes under 300 cm⁻¹ aren't given, nor the slab's own, nor most that are dark because like groups move out of phase. A band's coupling is the kinetic energy that the held neighbours would have as free masses, as a share of its own. It's stated from 4%, where the band is less sure, and the band is left out from 8%, or from 30% for a ligand's own motion. Some that are given still lie among the slab's own phonons, and would mix with them.", "assignments": "Our code makes the assignments, by each bond's share of the potential energy and the bends' kinetic energies. Shares are rough for bends, and for bonds in a ring or a bridge, so a name with a share under half is unsure too. “On” lists a group's bonded neighbours, and a dash says nothing of a bond's order. Symmetric and antisymmetric compare a bridge's bonds to like atoms, and otherwise the like bonds of the atom that is named first. A force constant is the Cartesian one between the bond's two atoms, along the bond, and not a valence one.", "intensities": "An intensity is the usual double-harmonic one, per mole of cells, for only the named directions of the field. The normal one is from the slope of the whole cell's dipole, so it includes the slab's screening, and is that for a field in the vacuum. That slope is found from the forces in fields of ±0.1 V/Å. The in-plane one sums both directions, from PBEsol's Born charges by perturbation theory, with no dipole correction. These are rough on so few k-points, and what their sum misses zero by is taken off the slab's own heavy atoms. ", "anharmonicity": "“With anharmonicity” is an estimate for stretches of H, which takes each bond as a Morse oscillator whose exponent is from DFT's forces at ±0.06 Å, with one exponent for all of a carbon's H. It's rough for hydrogen-bonded groups."}, "known_errors": ["Against 31 measured bands of groups on semiconductors, r²SCAN+rVV10's wavenumbers (with anharmonicity for stretches of H, and otherwise harmonic) are a median 0.6% off, or 12 cm⁻¹, with 12 too high. 30 are within 6%, and the worst is 7% off. Of 23 differences of 20 cm⁻¹ or more between like bands, 23 have the right sign, and their median error is 30%. That passed our marks, which were a median of 2.5%, nine in ten within 6%, four signs in five, and differences to 50%.", "Intensities weren't checked on surfaces. In 21 measured bands of 8 small gases, r²SCAN+rVV10's are a median 18% off, and lie between 0.7 and 1.6 times the measured ones, which are themselves unsure by 10 to 20%.", "On 10 structures, letting one more shell of atoms move moved the bands above 1200 cm⁻¹ by a median of under 0.1% (at most 0.9%), and moved or split the lower ones by a median 0.7% (at most 7.4%). The former's intensities of over 10 km/mol changed by a median of under 1% (at most 87%).", "On 10 structures, a cutoff of 800 eV with finer grids (or on a metal a finer k-mesh and semicore shells) moved the bands above 1200 cm⁻¹ by a median 0.4% (at most 0.9%), and moved or split the lower ones by a median 0.2% (at most 2.1%). The former's intensities of over 10 km/mol changed by a median 3% (at most 25%).", "Wavenumbers are unscaled, and are for this one structure at rest, with its periodic images moving in phase. Overtones, Fermi resonances, line widths, temperature, other conformers and sites, and coupling to groups that are held are all left out."], "after_the_step": {"moving_atoms": "Ge₂Si₂H₆", "modes_given": "18 of 30", "bands": [{"assignment": "antisymmetric Si–H stretch of SiH₃ on Ge", "at": "Si159 Si160", "modes": 4, "harmonic_per_cm": {"r²SCAN+rVV10": 2213, "rev-vdW-DF2": 2146, "PBEsol": 2146}, "range_per_cm": [2207, 2222], "by_field_per_cm": {"normal": 2220, "in_plane": 2213}, "with_anharmonicity_per_cm": 2136, "harmonic_with_D_per_cm": 1599, "bond_Å": {"r²SCAN+rVV10": 1.485, "rev-vdW-DF2": 1.496, "PBEsol": 1.499}, "force_constant_eV_per_Å2": 16.7}, {"assignment": "symmetric Si–H stretch of SiH₃ on Ge", "at": "Si159 Si160", "modes": 2, "harmonic_per_cm": {"r²SCAN+rVV10": 2198, "rev-vdW-DF2": 2127, "PBEsol": 2127}, "range_per_cm": [2196, 2200], "with_anharmonicity_per_cm": 2120, "harmonic_with_D_per_cm": 1563, "bond_Å": {"r²SCAN+rVV10": 1.485, "rev-vdW-DF2": 1.496, "PBEsol": 1.5}, "force_constant_eV_per_Å2": 16.7}, {"assignment": "antisymmetric deformation of SiH₃ on Ge", "at": "Si159 Si160", "modes": 4, "harmonic_per_cm": {"r²SCAN+rVV10": 935, "rev-vdW-DF2": 902, "PBEsol": 882}, "range_per_cm": [931, 943], "by_field_per_cm": {"normal": 943, "in_plane": 935}, "harmonic_with_D_per_cm": 670}, {"assignment": "umbrella of SiH₃ on Ge", "at": "Si159 Si160", "modes": 2, "harmonic_per_cm": {"r²SCAN+rVV10": 864, "rev-vdW-DF2": 835, "PBEsol": 811}, "range_per_cm": [845, 865], "harmonic_with_D_per_cm": 640}, {"assignment": "rock of SiH₃ on Ge", "at": "Si159 Si160", "modes": 4, "harmonic_per_cm": {"r²SCAN+rVV10": 509, "rev-vdW-DF2": 486, "PBEsol": 476}, "range_per_cm": [507, 523], "harmonic_with_D_per_cm": 380, "normal_intensity_km_per_mol": {"r²SCAN+rVV10": 1.9, "rev-vdW-DF2": 1.8, "PBEsol": 1.5}}, {"assignment": "Ge–Si stretch of SiH₃ on Ge", "at": "Si159 Si160", "modes": 2, "harmonic_per_cm": {"r²SCAN+rVV10": 349, "rev-vdW-DF2": 335, "PBEsol": 340}, "harmonic_with_D_per_cm": 337, "normal_intensity_km_per_mol": {"r²SCAN+rVV10": 0.0, "rev-vdW-DF2": 0.0, "PBEsol": 0.0}, "in_plane_intensity_km_per_mol": {"PBEsol": 1.1}, "bond_Å": {"r²SCAN+rVV10": 2.377, "rev-vdW-DF2": 2.393, "PBEsol": 2.379}, "force_constant_eV_per_Å2": 8.5}], "agreement": "rev-vdW-DF2's wavenumbers lie a mean 3.6% below r²SCAN+rVV10's, and it agrees on the order of 2 of 2 pairs of bands 20 to 200 cm⁻¹ apart. PBEsol's wavenumbers lie a mean 4.5% below r²SCAN+rVV10's, and it agrees on the order of 2 of 2 pairs of bands 20 to 200 cm⁻¹ apart.", "positions_Å": "Ge11 8.37 7.67 13.79; Ge15 8.39 11.54 13.78; Si159 7.29 7.60 15.91; Si160 7.70 11.66 16.05; H161 6.22 11.62 16.18; H162 8.29 10.54 16.82; H163 8.20 12.94 16.62; H164 8.26 7.71 17.04; H165 6.31 8.71 16.00; H166 6.56 6.31 16.03"}, "difference_spectrum": {"about": "r²SCAN+rVV10's harmonic spectrum of the moving groups alone, after the step less before, for a field along the normal, with Gaussian lines 20 cm⁻¹ wide at half height. These are its largest peaks above 1010 cm⁻¹ that come from the bands given, each as the km/mol of one line of the same height. A band that only shifts makes a loss beside a gain, though one of the two can be too low or too weak to be listed. Gases aren't included. Nor are any groups that were held, whose intensities can change by as much or more, as an adsorbate screens or turns them.", "peaks": [{"per_cm": 2200, "mostly": "symmetric Si–H stretch of SiH₃ on Ge"}]}, "notes": ["No bands were calculated before the step, where the reacting site has only bare atoms."], "run_times": ["r²SCAN+rVV10 relaxation in VASP, after a rough warm-up in PBEsol (166 atoms): 1,458 s on 32 vCPUs (Intel Xeon).", "r²SCAN+rVV10 force constants and dipole derivatives by finite differences in VASP, after a rough warm-up in PBEsol, 3 runs (166 atoms): 7,935 to 14,812 s each on 32 vCPUs (AMD EPYC).", "r²SCAN+rVV10 forces in two fields along the normal in VASP, after a rough warm-up in PBEsol (166 atoms): 1,287 s on 32 vCPUs (AMD EPYC).", "rev-vdW-DF2 relaxation in VASP, after a rough warm-up in PBEsol (166 atoms): 2,176 s on 16 vCPUs (AMD EPYC).", "rev-vdW-DF2 force constants and dipole derivatives by finite differences in VASP, after a rough warm-up in PBEsol, 2 runs (166 atoms): 8,534 to 16,956 s each on 16 vCPUs (AMD EPYC).", "rev-vdW-DF2 forces in two fields along the normal in VASP, after a rough warm-up in PBEsol (166 atoms): 1,642 s on 16 vCPUs (AMD EPYC).", "PBEsol relaxation in VASP, after a rough warm-up in PBEsol (166 atoms): 567 s on 16 vCPUs (AMD EPYC).", "PBEsol force constants and dipole derivatives by finite differences in VASP, after a rough warm-up in PBEsol, 2 runs (166 atoms): 5,903 to 8,595 s each on 16 vCPUs (AMD EPYC, Intel Xeon).", "PBEsol Born charges by perturbation theory in VASP, after a rough warm-up in PBEsol (166 atoms): 2,966 s on 16 vCPUs (AMD EPYC).", "PBEsol forces in two fields along the normal in VASP, after a rough warm-up in PBEsol (166 atoms): 678 s on 16 vCPUs (AMD EPYC)."]}